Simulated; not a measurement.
{"material": "amorphous La₀.₆Si₀.₄O₁.₄₆N₀.₁₆ on 4H-SiC", "family": "amorphous insulators on GaN and silicon carbide", "design": {"channel": "4H-SiC", "host": "La", "guest": "Si", "share": 0.4, "nitrogen": 0.1}, "what": "one cell of amorphous La₀.₆Si₀.₄O₁.₄₆N₀.₁₆", "formula": "La24N6O59Si16", "method": "Quenched from the melt with the learned potential PET-MAD, which also gave the vibrations, and relaxed with its cell in r²SCAN (our DFT code). The gap with vibrations is from one snapshot, so its difference from the gap at rest is noisy. A gap is at Γ. It passes over one filled level for every 20 anions, and up to as many empty ones that are spread over fewer than ten atoms. The optical permittivity is from r²SCAN in VASP.", "check_against_measurements": {"summary": "Barriers for holes were compared with 18 photoemission values from three groups, mostly of simple oxides on GaN. A change of insulator within one group's values was 0.63 eV off, against 1.03 eV for predicting no change, but among the metal oxides alone it was hardly better than predicting no change. Barriers for electrons failed the same check (1.6 eV off, no better than no change), and oxynitrides, the interface's own dipole and the other properties are unchecked.", "properties": {"barrier for holes": {"bar": "missed, with an error in a change of 0.63 eV, where 0.5 was allowed and predicting no change gives 1.03", "least_change_taken_as_resolved": "0.65 eV"}}, "failed": {"barrier for electrons": "an error in a change of 1.63 eV, against a bar of 0.50 and 1.60 for predicting no change"}}, "known_limit": "Against 12 measured cases on GaN and SiC, ten of this method's conduction edges were within about 0.8 eV, as often high as low. MgO's was about 3 eV too low, and that of an oxide of Al and Ti 1.5 eV too high. So a change in the barrier for electrons between insulators was no better than predicting none.", "caveats": ["By our own rule, a cell is partly crystallised if its cations' strongest Bragg peak is over half a perfect crystal's. Glassy ones have 0.15 to 0.4 of it, and some lie between.", "The hybrid's gaps of these glasses can miss those of real films by about 2 eV either way. Silica's is 9.9 eV against a measured 8.9 (Afanas'ev and Stesmans, 2000), and MgO's barriers on GaN are 2.3 eV for holes and 0.1 for electrons, against a measured 1.2 and 2.8 (Supardan and colleagues, 2019)."], "quench_ps": 13.8, "partly_crystallised": false, "density_g_cm3": 5.12, "optical_permittivity_zz": 3.622, "gap_ev": {"r2scan": 3.99, "hse06": 4.984, "dielectric_dependent_pbe0": 5.961, "dielectric_dependent_pbe0_with_vibrations": 5.561}, "cations": {"La": {"anions_around": 7.167, "median_bond_angstrom": 2.514}, "Si": {"anions_around": 3.938, "median_bond_angstrom": 1.643}}, "largest_force_left_ev_angstrom": 0.033, "structure_from_learned_potential": {"lattice_angstrom": [[11.677, 0.0, 0.0], [0.0, 11.677, 0.0], [0.0, 0.0, 11.677]], "sites_fractional": [["La", 0.6072, 0.8003, 0.7708], ["O", 0.4153, 0.3889, 0.1681], ["La", 0.766, 0.4465, 0.795], ["Si", 0.6901, 0.6384, 0.2541], ["La", 0.0925, 0.5428, 0.2432], ["Si", 0.3599, 0.4761, 0.0703], ["O", 0.5064, 0.7953, 0.4008], ["La", 0.3721, 0.7039, 0.2762], ["Si", 0.1623, 0.5882, 0.4965], ["O", 0.5912, 0.2048, 0.4837], ["Si", 0.1266, 0.198, 0.6984], ["O", 0.6172, 0.3068, 0.6939], ["N", 0.1346, 0.9488, 0.1447], ["O", 0.663, 0.0837, 0.6584], ["O", 0.6025, 0.7399, 0.9779], ["O", 0.8718, 0.3458, 0.9486], ["O", 0.6926, 0.5447, 0.9618], ["La", 0.5952, 0.1333, 0.8774], ["O", 0.154, 0.6063, 0.8336], ["N", 0.2789, 0.9829, 0.9649], ["Si", 0.7047, 0.5422, 0.4817], ["La", 0.166, 0.7228, 0.9982], ["O", 0.7052, 0.7699, 0.2094], ["La", 0.4877, 0.3956, 0.3701], ["La", 0.3296, 0.2117, 0.0381], ["O", 0.1849, 0.2201, 0.2163], ["Si", 0.5695, 0.6103, 0.9379], ["O", 0.3175, 0.3184, 0.453], ["O", 0.8043, 0.8047, 0.8284], ["O", 0.0433, 0.3608, 0.3367], ["O", 0.6915, 0.4207, 0.417], ["O", 0.0326, 0.594, 0.446], ["Si", 0.2756, 0.374, 0.5729], ["O", 0.5936, 0.2678, 0.2575], ["La", 0.7674, 0.2147, 0.3561], ["O", 0.4391, 0.1161, 0.3048], ["Si", 0.0545, 0.2605, 0.2404], ["Si", 0.6625, 0.2138, 0.6042], ["La", 0.4466, 0.3796, 0.8082], ["O", 0.9691, 0.1573, 0.2796], ["O", 0.7516, 0.6366, 0.3855], ["O", 0.964, 0.4282, 0.722], ["La", 0.0736, 0.0239, 0.9084], ["La", 0.874, 0.0089, 0.174], ["O", 0.0122, 0.3249, 0.119], ["La", 0.3357, 0.65, 0.7387], ["O", 0.0292, 0.5945, 0.068], ["N", 0.5168, 0.1235, 0.0774], ["La", 0.8406, 0.6722, 0.0255], ["O", 0.7097, 0.9731, 0.9559], ["O", 0.6659, 0.8058, 0.5572], ["O", 0.3577, 0.0157, 0.5108], ["O", 0.1847, 0.6878, 0.5904], ["Si", 0.2712, 0.9396, 0.102], ["La", 0.8973, 0.0604, 0.6196], ["O", 0.6161, 0.3319, 0.919], ["O", 0.8092, 0.0157, 0.4383], ["N", 0.2975, 0.4025, 0.9643], ["O", 0.35, 0.7615, 0.9159], ["O", 0.8862, 0.0153, 0.8163], ["Si", 0.1074, 0.8719, 0.2679], ["O", 0.0329, 0.222, 0.597], ["O", 0.1014, 0.2296, 0.8308], ["O", 0.6503, 0.0517, 0.2581], ["La", 0.2597, 0.1259, 0.3816], ["La", 0.5677, 0.9005, 0.0937], ["N", 0.5357, 0.6043, 0.7994], ["O", 0.4145, 0.1979, 0.8627], ["O", 0.3092, 0.8847, 0.7454], ["O", 0.4923, 0.9361, 0.8755], ["O", 0.9396, 0.1327, 0.0289], ["La", 0.6447, 0.3957, 0.0969], ["O", 0.9003, 0.5871, 0.8637], ["La", 0.5432, 0.002, 0.4654], ["La", 0.9536, 0.4024, 0.5393], ["O", 0.3697, 0.4548, 0.632], ["La", 0.0665, 0.4347, 0.8957], ["N", 0.376, 0.8728, 0.1672], ["La", 0.2028, 0.9022, 0.5856], ["O", 0.7948, 0.2551, 0.1458], ["O", 0.2816, 0.5747, 0.1333], ["O", 0.1577, 0.7424, 0.249], ["Si", 0.8265, 0.9223, 0.9001], ["O", 0.7707, 0.5527, 0.1796], ["O", 0.0727, 0.829, 0.856], ["Si", 0.5459, 0.1402, 0.2148], ["O", 0.2569, 0.5787, 0.3955], ["O", 0.7963, 0.2431, 0.5646], ["O", 0.5753, 0.5944, 0.5081], ["O", 0.5607, 0.5847, 0.2619], ["Si", 0.8998, 0.2632, 0.0545], ["O", 0.9706, 0.8669, 0.5874], ["O", 0.7887, 0.5386, 0.5898], ["La", 0.8512, 0.8197, 0.4423], ["O", 0.1609, 0.9348, 0.3812], ["O", 0.9669, 0.863, 0.2794], ["La", 0.991, 0.7043, 0.7353], ["O", 0.48, 0.5418, 0.0232], ["O", 0.2433, 0.2666, 0.6572], ["O", 0.1266, 0.0573, 0.6957], ["Si", 0.3579, 0.8972, 0.8742], ["O", 0.9046, 0.8897, 0.0127], ["O", 0.1624, 0.4581, 0.5591], ["Si", 0.5513, 0.7346, 0.517], ["O", 0.4591, 0.7576, 0.6165]]}, "structure_after_r2scan": {"lattice_angstrom": [[10.976, 0.143, 0.242], [0.143, 11.739, -0.267], [0.242, -0.267, 12.124]], "sites_fractional": [["La", 0.6016, 0.7768, 0.7739], ["O", 0.4256, 0.381, 0.1117], ["La", 0.7483, 0.4442, 0.8098], ["Si", 0.6969, 0.6173, 0.2566], ["La", 0.0469, 0.5588, 0.2308], ["Si", 0.3368, 0.4736, 0.0519], ["O", 0.4606, 0.7879, 0.4085], ["La", 0.3758, 0.6704, 0.2545], ["Si", 0.1762, 0.5818, 0.489], ["O", 0.5888, 0.2108, 0.4977], ["Si", 0.1224, 0.2035, 0.6667], ["O", 0.6243, 0.3463, 0.6778], ["N", 0.1486, 0.9598, 0.1969], ["O", 0.6691, 0.1207, 0.6849], ["O", 0.5981, 0.7378, 0.9709], ["O", 0.8783, 0.345, 0.9613], ["O", 0.664, 0.5328, 0.9959], ["La", 0.6224, 0.1167, 0.8995], ["O", 0.1491, 0.6054, 0.8158], ["N", 0.272, 0.97, 0.9873], ["Si", 0.7115, 0.572, 0.4933], ["La", 0.1528, 0.7446, 0.9551], ["O", 0.6678, 0.7388, 0.2028], ["La", 0.4995, 0.4034, 0.4161], ["La", 0.3278, 0.2074, 0.053], ["O", 0.2011, 0.2353, 0.2282], ["Si", 0.5493, 0.6078, 0.9496], ["O", 0.316, 0.2992, 0.4489], ["O", 0.8047, 0.8109, 0.8374], ["O", 0.0265, 0.3787, 0.3368], ["O", 0.7185, 0.4386, 0.4549], ["O", 0.0408, 0.5934, 0.4417], ["Si", 0.2783, 0.3626, 0.5647], ["O", 0.5892, 0.2663, 0.276], ["La", 0.7788, 0.1955, 0.3639], ["O", 0.4279, 0.0976, 0.3038], ["Si", 0.0611, 0.2774, 0.2464], ["Si", 0.6675, 0.2323, 0.6087], ["La", 0.4356, 0.3372, 0.7991], ["O", 0.9842, 0.1649, 0.2819], ["O", 0.7485, 0.6456, 0.3831], ["O", 0.9484, 0.4366, 0.7125], ["La", 0.1038, 0.0367, 0.8599], ["La", 0.9248, 0.0125, 0.1495], ["O", 0.0178, 0.3362, 0.1304], ["La", 0.338, 0.6125, 0.7246], ["O", 0.0258, 0.6238, 0.0507], ["N", 0.5271, 0.1297, 0.0918], ["La", 0.8227, 0.6743, 0.0248], ["O", 0.7536, 0.9623, 0.0073], ["O", 0.636, 0.8283, 0.5458], ["O", 0.344, 0.0183, 0.5088], ["O", 0.1879, 0.6801, 0.587], ["Si", 0.272, 0.9258, 0.1175], ["La", 0.8859, 0.0574, 0.6293], ["O", 0.619, 0.3132, 0.9111], ["O", 0.7948, 0.0195, 0.4554], ["N", 0.2813, 0.4077, 0.9392], ["O", 0.3551, 0.7782, 0.8585], ["O", 0.8757, 0.0255, 0.8286], ["Si", 0.1035, 0.8631, 0.2936], ["O", 0.0609, 0.2329, 0.5523], ["O", 0.0701, 0.2334, 0.7908], ["O", 0.6552, 0.0492, 0.2677], ["La", 0.225, 0.1114, 0.3849], ["La", 0.573, 0.8964, 0.1061], ["N", 0.5412, 0.5815, 0.8117], ["O", 0.4187, 0.1744, 0.8803], ["O", 0.3057, 0.9753, 0.7697], ["O", 0.5122, 0.938, 0.8836], ["O", 0.004, 0.145, 0.0199], ["La", 0.6417, 0.367, 0.1007], ["O", 0.8811, 0.5926, 0.8633], ["La", 0.5382, 0.0071, 0.4572], ["La", 0.9459, 0.4108, 0.5315], ["O", 0.3922, 0.4339, 0.6099], ["La", 0.061, 0.4383, 0.8793], ["N", 0.3796, 0.8374, 0.1505], ["La", 0.226, 0.8883, 0.6033], ["O", 0.808, 0.2221, 0.132], ["O", 0.2458, 0.533, 0.1494], ["O", 0.1627, 0.7356, 0.2736], ["Si", 0.8521, 0.9199, 0.9073], ["O", 0.8116, 0.5532, 0.1887], ["O", 0.0957, 0.8377, 0.7904], ["Si", 0.5449, 0.1387, 0.2282], ["O", 0.2957, 0.5628, 0.4076], ["O", 0.8091, 0.2424, 0.5591], ["O", 0.5656, 0.6101, 0.5165], ["O", 0.577, 0.5381, 0.2678], ["Si", 0.9227, 0.2609, 0.0538], ["O", 0.9303, 0.8615, 0.6033], ["O", 0.798, 0.6087, 0.591], ["La", 0.849, 0.8251, 0.4445], ["O", 0.1208, 0.9204, 0.4168], ["O", 0.955, 0.8538, 0.2705], ["La", 0.9741, 0.6947, 0.7123], ["O", 0.4269, 0.5862, 0.0287], ["O", 0.254, 0.2711, 0.6619], ["O", 0.1147, 0.0634, 0.6594], ["Si", 0.3648, 0.9187, 0.874], ["O", 0.9697, 0.8873, 0.983], ["O", 0.1673, 0.459, 0.5604], ["Si", 0.5202, 0.7479, 0.5187], ["O", 0.4306, 0.7648, 0.6294]]}, "run_times": ["r²SCAN and HSE06 on the channel's crystal in our DFT code (8 atoms): 8 s on 16 vCPUs (Intel Xeon).", "melt, quench and vibrations of the glass with PET-MAD, 6 runs (105 atoms): 1,453 to 2,570 s each on 4 vCPUs (AMD EPYC, Intel Xeon).", "r²SCAN relaxation of the glass in our DFT code, 6 runs (105 atoms): 165 to 677 s each on 16 vCPUs (AMD EPYC).", "levels of the glass in our DFT code, once with HSE06 and twice with dielectric-dependent PBE0, 6 runs (105 atoms): 251 to 598 s each on 16 vCPUs (AMD EPYC, Intel Xeon).", "melt and quench of the insulator on the channel with PET-MAD, 10 runs (271 atoms): 1,059 to 2,061 s each on 16 vCPUs (AMD EPYC).", "r²SCAN relaxation of the stack in our DFT code, 10 runs (367 atoms): 208 to 428 s each on 16 vCPUs (AMD EPYC, Intel Xeon)."]}